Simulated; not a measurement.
{"formula": "PbTa4O11", "space_group": "R32", "property": "refractive index and optical absorption", "method": {"name": "r²SCAN by independent particles, moved to HSE06's gap, without excitons, local fields, phonons or spin–orbit coupling", "program": "dft", "known_error": "In our tests on 54 crystals with direct gaps over 1.2 eV, it missed the refractive index measured below the gap by 3% on average, while Abbe numbers were about a quarter too high, and absorption near the edge was often only half the measured."}, "notes": ["If p, d or f levels of Pb form a band edge, spin–orbit coupling mixes them, which can brighten a weak or forbidden transition, though not one that parity forbids, and can shrink the spread between polarisations.", "The onsets share the error of HSE06's gap. In our tests on 35 oxides of early transition metals to which it gave over 4 eV, HSE06's gap was always wider than the measured one, mostly an edge of absorption, by 1.0 eV on average.", "Coordinates of k are in the reciprocal axes of the conventional cell.", "The remaining notes are on the crystal's structure and ground state.", "In a wide-gap oxide of Ti, V, Nb, Ta, Mo or W, the gap in r²SCAN is typically 0 to 15% below the measured edge of absorption, by our tests."], "caution": "Some of these results are doubtful; see the notes after them.", "structure": {"cell": {"a": 6.245, "c": 36.943}, "sites": [["Pb", "6c", 0, 0, 0.082], ["Ta", "6c", 0, 0, 0.2506], ["Ta", "9d", 0.3683, 0, 0], ["Ta", "9e", 0.6429, 0, 0.5], ["O", "6c", 0, 0, 0.1562], ["O", "6c", 0, 0, 0.3434], ["O", "9d", 0.7511, 0, 0], ["O", "9e", 0.2439, 0, 0.5], ["O", "18f", 0.0257, 0.2687, 0.2811], ["O", "18f", 0.0518, 0.7718, 0.7817]], "relaxed_in": "r²SCAN", "starting_structure": "a measured one from the Crystallography Open Database"}, "values": {"refractive_index_at_long_wavelengths": 2.22, "electronic_permittivity": 4.94, "refractive_index_at_589_nm": 2.29, "refractive_index_at_589_nm_by_polarisation": {"across c": 2.27, "along c": 2.34}, "birefringence_at_long_wavelengths": 0.058, "birefringence_at_589_nm": 0.066, "abbe_number": 25, "onset_of_direct_absorption_at_1_per_μm_eV": 4.59, "onset_above_band_gap_eV": 0.04, "onset_of_direct_absorption_at_10_per_μm_eV": 4.86, "direct_absorption_at_589_nm_per_μm": 0, "efficiency_of_an_ideal_solar_cell_0.5_μm_thick_by_direct_absorption_percent": 0.0}, "ground_state": {"method": "r²SCAN", "program": "dft", "energy_above_hull_meV_per_atom": 0, "magnetic_order": "none"}, "notes_on_the_results": {"notes": ["Every transition is moved up by 0.85 eV, which makes the least direct gap 4.59 eV, as in HSE06. The band gap in HSE06 is 4.55 eV, and without phonons nothing is absorbed between the two.", "The transition across r²SCAN's least direct gap, at a point near k = (0, 0.48, 0.02), is weak: its Kane energy 2|p|²/m is 0.32 eV, as a mean over polarisations (0.48 across c and 0.01 along c). The first transition at that point whose mean Kane energy is 1 eV or more lies 0.63 eV higher.", "Some polarisation reaches 1 per μm at 4.59 eV, and at 4.68 eV all of them do, a spread of 0.09 eV. By axis, it is first reached at 4.59 eV across c and 4.68 eV along c.", "Up to 12 eV, the mean ε₂, smoothed by 0.1 eV, has a peak of 8.7 at 6.0 eV.", "Spin–orbit coupling, which is left out, narrows the least direct gap by 0.07 eV, and may move the onsets by as much.", "The remaining notes are on the crystal's structure and ground state.", "The crystal's relaxation began in space group R3 with 32 atoms in the primitive cell, and ended within 0.03 Å of the higher symmetry of space group R32."]}, "run_times": {"this_property": ["HSE06 single point with band energies (32 atoms, 16 k-points, bands at 3 k-points): 54 s on 16 vCPUs (AMD EPYC).", "r²SCAN single point with independent-particle optics (32 atoms, 49 k-points, 264 bands, k·p interpolation between the k-points): 2.9 min on 4 vCPUs (AMD EPYC).", "r²SCAN single point with independent-particle optics (32 atoms, 49 k-points, 1 k-point for the optics, 94 empty bands): 67 s on 4 vCPUs (AMD EPYC).", "Together these used 31 vCPU-minutes."]}}